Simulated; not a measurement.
{"formula": "ZrO2", "space_group": "Pbca", "property": "spin–orbit splittings at the band edges", "method": {"name": "r²SCAN with spin–orbit coupling", "program": "dft", "known_error": "In our tests on 11 semiconductors with no atom heavier than tellurium, r²SCAN's split-off energies were typically 5% under the measured ones (in Carrier and Wei, arXiv:cond-mat/0403409), while its gaps are usually too narrow, and its spin splittings have had only one test against measurement (Sakano et al., arXiv:1205.3005)."}, "notes": ["The bands, and so the gap, were made self-consistent with spin–orbit coupling, with no atom moved.", "The crystal has an inversion, which with time reversal keeps every level twofold, so no band's spins are split.", "The remaining notes are on the crystal's structure and ground state.", "A crystal with this formula and space group has been made, but this one began from another, predicted structure, and needn't have the same arrangement of atoms.", "The gap in r²SCAN is typically 20 to 30% too narrow, by our tests."], "values": {"r²SCAN_gap_without_the_coupling_eV": 4.37, "r²SCAN_gap_with_the_coupling_eV": 4.37, "valence_top_at": "Γ", "conduction_bottom_at": "Γ", "valence_spin_splitting_meV": 0, "valence_spin_splitting_coefficient_α_eV_Å": 0, "conduction_spin_splitting_meV": 0, "conduction_spin_splitting_coefficient_α_eV_Å": 0}, "measured": ["Measured on ZrO2 (phase not stated): band gap 5.8 eV (gate oxide).", "Measured on ZrO2 (phase not stated): band gap 5.8 eV.", "Measured on ZrO2 (phase not stated): band gap 5.68 eV."], "structure": {"cell": {"a": 5.552, "b": 9.986, "c": 5.778}, "sites": [["Zr", "8c", 0.1481, 0.1298, 0.0931], ["O", "8c", 0.0241, 0.732, 0.124], ["O", "8c", 0.1701, 0.5148, 0.3448]], "relaxed_in": "r²SCAN", "starting_structure": "a calculated one from the Alexandria database"}, "ground_state": {"method": "r²SCAN", "program": "dft", "energy_above_hull_meV_per_atom": 61, "magnetic_order": "none"}, "notes_on_the_results": {"notes": ["Without the coupling, neither edge is a threefold level that lies clear of the other bands, so no split-off energy is given.", "The remaining notes are on the crystal's structure and ground state.", "The crystal lies 61 meV per atom above another structure of this formula, a measured one (COD 2300296) in space group P2_1/c."]}, "run_times": {"this_property": ["r²SCAN+SOC single point with band energies (24 atoms, 36 k-points, with a search for the band edges over many further k-points): 21 s on 16 vCPUs (AMD EPYC)."]}}